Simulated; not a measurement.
{"formula": "Ca2AlTiO6", "space_group": "P2_1/c", "property": "relaxed structure and formation energy", "method": {"name": "r²SCAN", "program": "dft", "known_error": "On oxides and halides in our tests, it missed measured formation enthalpies by 0.07 eV per atom and volumes by 1% on average. Its competing phases and elements may have used any of our builds. Put on one zero, their energies agreed within 0.13 meV per atom in nine of ten, but about one magnetic run in fifty ended in another state."}, "notes": ["A learned potential took the relaxation's first steps, and DFT finished it. No distortion of lower symmetry was looked for, except any that an order of spins or orbitals brings, so the crystal may be unstable against one.", "The hull is built from a list of measured and predicted phases of these elements, in the same method. Most of those were relaxed by a learned potential and then loosely by DFT, which in a few left the potential's cell as it was.", "In our tests the cohesive energies of 22 transition metals missed by 0.4 eV per atom on average, and a compound carries its elements' errors in proportion.", "The states at the Fermi level are averaged over about 0.1 eV.", "A label such as O1 counts that element's sites, in the structure's order.", "The formation energy is relative to fcc Ca, fcc Al, ω-Ti (lower in r²SCAN than its usual form) and O₂ molecules.", "Our list of phases has no other structure of this formula, so none was compared.", "r²SCAN can give a metal moments that are too large, or that the real one lacks, and can choose the wrong order."], "caution": "Some of these results are doubtful; see the notes after them.", "values": {"formation_energy_eV_per_atom": -3.14, "energy_above_hull_meV_per_atom": 78, "cohesive_energy_eV_per_atom": 6.09, "band_gap_eV": 0.0, "states_at_fermi_level_per_eV_per_atom": 0.4, "unenhanced_sommerfeld_coefficient_mJ_per_K2_per_mol_of_atoms": 0.93, "density_g_per_cm3": 3.88, "volume_Å3_per_atom": 10.76, "magnetic_order": "ferromagnetic", "kind_of_order_is_decided_in_this_method": true, "net_moment_μB_per_formula_unit": 1.0, "dimensions_of_bonding": 3, "is_polar": false, "nearest_neighbours_Å": {"Al–O": 1.88, "Ti–O": 1.94, "Ca–O": 2.41}, "neighbours": {"Ca": "10 O at 2.41 to 2.93 Å [2 more O at 3.05 Å]", "Al": "6 O (4 at 1.88 and 2 at 1.89 Å) [AlO₆ octahedron]", "Ti": "6 O at 1.94 Å [TiO₆ octahedron]", "O1": "1 Al at 1.88 Å, 1 Ti at 1.94 Å (Al–O–Ti 162°) and 3 Ca (1 at 2.42, 1 at 2.61 and 1 at 2.63 Å)", "O2": "1 Al at 1.89 Å, 1 Ti at 1.94 Å (Al–O–Ti 162°) and 3 Ca (1 at 2.42, 1 at 2.61 and 1 at 2.64 Å)", "O3": "1 Al at 1.88 Å, 1 Ti at 1.94 Å (Al–O–Ti 163°) and 4 Ca (2 at 2.41 to 2.52 and 2 at 2.87 to 2.93 Å)"}, "shortest_distances_of_other_pairs_Å": {"Ca–Al": 3.17, "Ca–Ti": 3.17, "Ca–Ca": 3.74, "Al–Ti": 3.77}, "lowest_mixture_of_other_formulas": [{"formula": "Ca3Al2TiO8", "space_group": "P2_1", "share_of_atoms": 0.7, "formation_energy_eV_per_atom": -3.364, "structure_is_by_analogy": true}, {"formula": "CaTiO3", "space_group": "Pnma", "share_of_atoms": 0.25, "formation_energy_eV_per_atom": -3.447, "structure_is_from": "the Materials Project"}, {"formula": "O2", "space_group": "C2/m", "share_of_atoms": 0.05, "formation_energy_eV_per_atom": -0.028, "structure_is_from": "the Materials Project"}], "energy_above_that_mixture_meV_per_atom": 78}, "structure": {"cell": {"a": 5.326, "b": 5.352, "c": 9.234, "beta": 125.18}, "sites": [["Ca", "4e", 0.2453, 0.0243, 0.7496], ["Al", "2a", 0, 0, 0], ["Ti", "2d", 0.5, 0, 0.5], ["O", "4e", 0.1888, 0.225, 0.4723], ["O", "4e", 0.2481, 0.7176, 0.4725], ["O", "4e", 0.2996, 0.0092, 0.246]], "relaxed_in": "r²SCAN", "before_relaxation": {"source": "a calculated one from the Alexandria database", "space_group": "P2_1/c", "cell": {"a": 5.378, "b": 5.406, "c": 9.32, "beta": 125.2}, "sites": [["Ca", "4e", 0.2451, 0.026, 0.7495], ["Al", "2a", 0, 0, 0], ["Ti", "2d", 0.5, 0, 0.5], ["O", "4e", 0.1869, 0.2241, 0.4714], ["O", "4e", 0.2481, 0.7166, 0.4716], ["O", "4e", 0.3014, 0.0104, 0.2461]]}}, "notes_on_the_results": {"notes": ["Through its 10 O, Ca shares faces with 2 Ca, 2 Al and 2 Ti, edges with 4 Ca, 2 Al and 2 Ti, and corners with 8 Ca. Through its 6 O, Al shares faces with 4 Ca, edges with 4 Ca, and corners with 6 Ti. Through its 6 O, Ti shares faces with 4 Ca, edges with 4 Ca, and corners with 6 Al.", "The crystal's carriers and moments are those of holes in its anions' p bands. A functional without exact exchange spreads such holes too far, and so can a hybrid on the same symmetric structure. A real crystal would probably trap them, on single anions or in bonds between two, and not be a magnetic metal."]}, "run_times": {"relaxation_and_ground_state": ["The learned potential PET-MAD, first guess at the structure, which DFT may not use (20 atoms): 17 s on 4 vCPUs (Intel Xeon).", "r²SCAN single point, 2 runs (20 atoms): 27 s (48 k-points, spin-polarised) and 27 s (120 k-points, light settings) on 4 vCPUs (Intel Xeon).", "r²SCAN single point, 34 runs: from 9 s (20 atoms, 120 k-points, spin-polarised, light settings) to 90 s (40 atoms, 60 k-points, spin-polarised, light settings) on 16 vCPUs, summing to 16 min.", "r²SCAN relaxation (20 atoms, 200 k-points, spin-polarised, 5 steps): 12 s on 16 vCPUs (AMD EPYC).", "r²SCAN single point with band energies, 2 runs (20 atoms, 420 k-points, spin-polarised): 30 s (bands at 71 k-points) and 59 s (bands at 311 k-points) on 16 vCPUs.", "Together these used 4.7 vCPU-hours."]}}